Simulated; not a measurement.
{"formula": "CsFeGaF6", "space_group": "Imma", "property": "refractive index and optical absorption", "method": {"name": "r²SCAN+U by independent particles, moved to HSE06's gap, without excitons, local fields, phonons or spin–orbit coupling", "program": "dft", "known_error": "We have no test on magnets, and in our tests on 54 other crystals with direct gaps over 1.2 eV, it missed the refractive index measured below the gap by 3% on average."}, "notes": ["In a magnet one shift for all transitions is crude, and those within an ion's own shell, which colour many such crystals, are missing.", "The onsets share the error of HSE06's gap. In our tests on 44 magnetic insulators of 3d metals, HSE06 missed the measured gap, mostly an edge of absorption, by 0.7 eV on average, and was usually too wide.", "The remaining notes are on the crystal's structure and ground state.", "In our tests on five chlorides and bromides, the gap in r²SCAN with a U was up to 1.5 eV too narrow. We have tested no fluoride, whose gap may be several eV too narrow.", "r²SCAN+U can choose the wrong magnetic order, or give one to a crystal that really has none."], "structure": {"cell": {"a": 7.271, "b": 7.426, "c": 10.393}, "sites": [["Cs", "4e", 0, 0.25, 0.631], ["Fe", "4c", 0.25, 0.25, 0.25], ["Ga", "4a", 0, 0, 0], ["F", "4e", 0, 0.25, 0.3305], ["F", "4e", 0, 0.25, 0.9514], ["F", "16j", 0.1833, 0.0374, 0.1237]], "relaxed_in": "r²SCAN+U (U = 2.5 eV on Fe)", "starting_structure": "a guess, made by putting other elements into another crystal's structure, and relaxing or resizing it with learned potentials"}, "values": {"refractive_index_at_long_wavelengths": 1.5, "electronic_permittivity": 2.24, "refractive_index_at_589_nm": 1.51, "refractive_index_at_589_nm_by_polarisation": {"along a": 1.51, "along b": 1.5, "along c": 1.51}, "birefringence_at_long_wavelengths": 0.01, "birefringence_at_589_nm": 0.01, "abbe_number": 73, "onset_of_direct_absorption_at_1_per_μm_eV": 6.16, "onset_above_band_gap_eV": 2.69, "onset_of_direct_absorption_at_10_per_μm_eV": 6.37, "direct_absorption_at_589_nm_per_μm": 0, "efficiency_of_an_ideal_solar_cell_0.5_μm_thick_by_direct_absorption_percent": 0.0}, "ground_state": {"method": "r²SCAN+U", "program": "dft", "energy_above_hull_meV_per_atom": 0, "magnetic_order": "antiferromagnetic"}, "notes_on_the_results": {"notes": ["Every transition is moved up by 0.58 eV, which makes the least direct gap 3.48 eV, as in HSE06. That is also its band gap, to within 0.02 eV.", "The transition across r²SCAN+U's least direct gap, at Γ, is forbidden or nearly so: its Kane energy 2|p|²/m is under 0.01 eV. No transition at that point up to 3.0 eV higher has a mean Kane energy of 1 eV.", "Direct absorption that is under 1 per μm, but can still matter in a thick piece, begins at the least direct gap of 3.48 eV.", "Some polarisation reaches 1 per μm at 6.06 eV, and at 6.23 eV all of them do, a spread of 0.17 eV. By axis, it is first reached at 6.23 eV along a, 6.06 eV along b and 6.10 eV along c.", "Up to 10 eV, the mean ε₂, smoothed by 0.1 eV, has peaks of 0.31 at 6.4 eV and 1.2 at 9.4 eV."]}, "run_times": {"this_property": ["HSE06 single point with band energies (18 atoms, 3×3×3 k-mesh, bands at 5 k-points, spin-polarised): 2.1 min on 16 vCPUs (Intel Xeon).", "r²SCAN+U single point with independent-particle optics (18 atoms, 5×5×5 k-mesh, 149 bands, k·p interpolation between the k-points, spin-polarised): 91 s on 16 vCPUs (Intel Xeon).", "r²SCAN+U single point with independent-particle optics (18 atoms, 5×5×5 k-mesh, 1 k-point for the optics, 40 empty bands, spin-polarised): 57 s on 16 vCPUs (Intel Xeon).", "Together these used 74 vCPU-minutes."]}}